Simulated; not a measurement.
{"formula": "Rb2Co2PdS4", "space_group": "C2/m", "property": "electric field gradients and quadrupole couplings", "method": {"name": "r²SCAN", "program": "dft", "known_error": "In our tests on 74 crystals, none a known magnet or with a U, 83 quadrupole couplings lay typically 10% from the measured ones, but small ones can be far off, and in four salts with nearly degenerate d orbitals Fe's Mössbauer splittings were mostly 1.6 to 3 times too large."}, "notes": ["The gradients are for atoms at rest. Vzz is the tensor's principal value of largest size. A coupling is the size of eQVzz/h, for the isotope's tabulated quadrupole moment Q (Stone, IAEA, INDC(NDS)-0833, 2021). A site's number counts its element's sites in the structure's order.", "The gradients are those of the magnetic state, whose order, uneven filling of the orbitals or slight distortion can give a site a gradient or an asymmetry that the structure's symmetry forbids. Where it makes a site's atoms differ, the largest is given. An NQR line leaves out the hyperfine field of that order, which would split it.", "The remaining notes are on the crystal's structure and ground state.", "r²SCAN's large moments can open a gap in a chalcogenide or pnictide of Fe, Co or Ni that is really a metal, as FeSe is, though a real gap may also be over twice as wide.", "r²SCAN can choose the wrong magnetic order, or give one to a crystal that really has none."], "caution": "Some of these results are doubtful; see the notes after them.", "structure": {"cell": {"a": 6.11, "b": 13.912, "c": 5.702, "beta": 120.06}, "sites": [["Rb", "4g", 0, 0.3374, 0], ["Co", "2a", 0, 0, 0], ["Co", "2c", 0, 0, 0.5], ["Pd", "2d", 0, 0.5, 0.5], ["S", "8j", 0.153, 0.1067, 0.3313]], "relaxed_in": "r²SCAN", "starting_structure": "a calculated one from the Open Quantum Materials Database"}, "values": {"sites": {"Rb": {"Vzz_1e21_V_per_m2": -3.17, "asymmetry": 0.3, "isotope": "87Rb", "quadrupole_coupling_size_MHz": 10.2, "highest_NQR_line_MHz": 5.2}, "Co1": {"Vzz_1e21_V_per_m2": 9.4, "asymmetry": 0.82, "Vzz_axis": "at 49° to its shortest bond (to S)", "isotope": "59Co", "quadrupole_coupling_size_MHz": 95.4, "highest_NQR_line_MHz": 19.0}, "Co2": {"Vzz_1e21_V_per_m2": 9.31, "asymmetry": 0.68, "Vzz_axis": "at 45° to its shortest bond (to S)", "isotope": "59Co", "quadrupole_coupling_size_MHz": 94.5, "highest_NQR_line_MHz": 19.3}, "Pd": {"Vzz_1e21_V_per_m2": null}, "S": {"Vzz_1e21_V_per_m2": 5.3, "asymmetry": 0.48, "isotope": "33S", "quadrupole_coupling_size_MHz": 8.89, "highest_NQR_line_MHz": 4.61}}}, "ground_state": {"method": "r²SCAN", "program": "dft", "energy_above_hull_meV_per_atom": 35, "magnetic_order": "antiferromagnetic", "kind_of_order_is_decided_in_this_method": false}, "notes_on_the_results": {"notes": ["In 10²¹ V/m², Vzz comes out as +6.53 (asymmetry 0.43) at Pd. That isn't given as a value, since it's what is left of large parts that cancel, on which our codes have disagreed.", "By Löwdin's projections, Co1's d orbitals hold 7.79 electrons, and dxy + dx²−y² − (dxz + dyz)/2 − dz² is +0.45, with z along the axis of Vzz; Co2's d orbitals hold 7.81 electrons, and dxy + dx²−y² − (dxz + dyz)/2 − dz² is +0.54, with z along the axis of Vzz. These counts move charge from anions to cations, so they compare only between sites with like neighbours, and to about 0.03 electron. A positive imbalance makes Vzz more positive, but uneven p orbitals, which aren't counted, often outweigh it.", "Where the asymmetry is near 1, Vzz's sign and axis say little.", "The remaining notes are on the crystal's structure and ground state.", "The magnetic order is undecided, since the lowest states are too close to rank with confidence.", "The gap depends on the order: in r²SCAN and on the same k-points, another state, with a net moment of 2.0 μB per formula unit, has a gap that is 0.26 eV narrower."]}, "run_times": {"this_property": ["r²SCAN single point with electric field gradients (18 atoms, 96 k-points, spin-polarised): 94 s on 16 vCPUs (Intel Xeon).", "r²SCAN single point (18 atoms, 96 k-points, spin-polarised): 1.8 min on 16 vCPUs (Intel Xeon).", "Together these used 53 vCPU-minutes."]}}